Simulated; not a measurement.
{"formula": "BaZn2O3", "space_group": "Immm", "property": "Seebeck coefficient against doping and temperature", "of": {"carriers": "electrons"}, "method": {"name": "Boltzmann equation at a constant relaxation time, on r²SCAN's bands with spin–orbit coupling", "program": "The DFT code and BoltzTraP2 26.3.1"}, "notes": ["BoltzTraP2 interpolated the bands from 468 k-points that symmetry leaves distinct, and misses further points near the edges by about 1 meV.", "Each mass is that of one parabolic band with as many electrons and the same conductivity or Seebeck coefficient.", "The values without an axis are for grains of all orientations side by side.", "While one sign of carrier conducts, the coefficient depends on how the relaxation time changes with energy, and not on its length. The second set of values has scattering in proportion to the density of states, which in doped crystals missed measurements by more, nearly always falling short, and sometimes had the wrong sign.", "The highest power factor is sought among the dopings of 10¹⁷ to 10²¹ per cm³ that give the coefficient the carriers' own sign, and leave the Fermi level within 0.5 eV of the gap.", "Doping only moves the Fermi level in the static crystal's bands, which is crude at 10²¹ per cm³. Phonon drag and polarons are left out, and whether the crystal can be so doped or so heated isn't calculated.", "The remaining notes are on the crystal's structure and ground state.", "The gap of an oxide of Zn, Cd, In or tetravalent Sn in r²SCAN is often half the real one."], "caution": "Some of these results are doubtful; see the notes after them.", "structure": {"cell": {"a": 3.531, "b": 4.31, "c": 10.47}, "sites": [["Ba", "2a", 0, 0, 0], ["Zn", "4i", 0, 0, 0.3111], ["O", "2c", 0.5, 0.5, 0], ["O", "4j", 0.5, 0, 0.2146]], "relaxed_in": "r²SCAN", "starting_structure": "a calculated one from the Alexandria database"}, "values": {"net_doping_per_cm3": [1e+18, 1e+19, 1e+20, 1e+21], "seebeck_coefficient_microvolt_per_K": {"300 K": [-350, -166, -47, null], "600 K": [-441, -248, -91, null], "900 K": [-495, -300, -127, null]}, "seebeck_coefficient_with_scattering_by_density_of_states_microvolt_per_K": {"300 K": [-300, -125, -26, null], "600 K": [-389, -199, -54, null], "900 K": [-441, -247, -82, null]}, "seebeck_coefficient_by_axis_microvolt_per_K": {"a": {"300 K": [-350, -166, -47, null], "600 K": [-441, -248, -91, null], "900 K": [-496, -301, -129, null]}, "b": {"300 K": [-351, -167, -48, null], "600 K": [-443, -250, -93, null], "900 K": [-498, -303, -131, null]}, "c": {"300 K": [-349, -165, -46, null], "600 K": [-439, -246, -88, null], "900 K": [-492, -297, -123, null]}}, "conductivity_over_relaxation_time_1e18_per_ohm_m_s": {"300 K": [0.084, 0.83, 7.4, null], "600 K": [0.08, 0.79, 7.3, null], "900 K": [0.076, 0.76, 7.1, null]}, "conductivity_over_relaxation_time_by_axis_1e18_per_ohm_m_s": {"a": {"300 K": [0.087, 0.86, 7.7, null], "600 K": [0.083, 0.82, 7.6, null], "900 K": [0.08, 0.79, 7.4, null]}, "b": {"300 K": [0.073, 0.73, 6.7, null], "600 K": [0.071, 0.7, 6.6, null], "900 K": [0.068, 0.68, 6.4, null]}, "c": {"300 K": [0.091, 0.9, 7.9, null], "600 K": [0.086, 0.85, 7.7, null], "900 K": [0.081, 0.81, 7.4, null]}}, "fermi_level_above_the_conduction_band_bottom_eV": {"300 K": [-0.04, 0.04, 0.22, null], "600 K": [-0.13, 0.0, 0.21, null], "900 K": [-0.25, -0.07, 0.19, null]}, "conductivity_mass_in_electron_masses": {"300 K": [0.34, 0.34, 0.38, null], "600 K": [0.35, 0.36, 0.39, null], "900 K": [0.37, 0.37, 0.4, null]}, "seebeck_mass_in_electron_masses": {"300 K": [0.33, 0.33, 0.34, null], "600 K": [0.33, 0.33, 0.35, null], "900 K": [0.34, 0.34, 0.35, null]}, "highest_power_factor_over_relaxation_time_1e10_W_per_m_K2_s": {"300 K": 2.3, "600 K": 6.4, "900 K": 12}, "doping_at_that_power_factor_per_cm3": {"300 K": 2e+19, "600 K": 5e+19, "900 K": 9e+19}, "seebeck_coefficient_at_that_power_factor_microvolt_per_K": {"300 K": -134, "600 K": -135, "900 K": -137}, "gap_of_these_bands_eV": 2.11}, "ground_state": {"method": "r²SCAN", "program": "dft", "energy_above_hull_meV_per_atom": 23, "magnetic_order": "none"}, "notes_on_the_results": {"notes": ["The bands have a gap of 2.11 eV, against a gap of 2.11 eV without spin–orbit coupling.", "Within 0.3 eV of their bottom, the conduction bands have minima at Γ (one valley).", "A null Seebeck coefficient at one doping is where the Fermi level would lie over 0.5 eV beyond the gap, which wasn't calculated."], "on_the_method": {"known_error": "In our only tests with gaps over 1 eV in r²SCAN, on three oxides and TiCoSb, whose gaps reach 2.2 eV, it fell short of all 14 measured coefficients, typically by a third."}}, "run_times": {"this_property": ["r²SCAN+SOC single point with band energies, 3 runs (6 atoms, 128 k-points): from 12 s (bands at 93 k-points) to 15 s (bands at 221 k-points) on 16 vCPUs (AMD EPYC), summing to 40 s.", "BoltzTraP2, band interpolation and Boltzmann transport (6 atoms, 5 bands, 468 irreducible k-points): 7 s on 4 vCPUs (Intel Xeon).", "BoltzTraP2, band interpolation and search for valleys (6 atoms, 5 bands, 468 irreducible k-points): 5 s on 4 vCPUs (Intel Xeon).", "Together these used 11 vCPU-minutes."]}}